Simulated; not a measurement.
{"formula": "Sr4InSnN2", "space_group": "Amm2", "property": "Mössbauer parameters", "of": {"nucleus": "119Sn"}, "method": {"name": "r²SCAN+rVV10", "program": "dft", "known_error": "In our tests its isomer shifts missed 27 measured ones by 0.12 mm/s on average, and its splittings were typically a quarter off, and too large for tin(II)."}, "notes": ["The parameters are for atoms at rest. Velocities are for the γ ray of 23.87 keV. The splitting has the sign of eQVzz, for the excited level's tabulated quadrupole moment Q of −132 mb (Stone, IAEA, INDC(NDS)-0833, 2021).", "The isomer shift is against CaSnO₃ or SnO₂, from the density at the nucleus by a straight line that is fitted to the measured shifts of 27 sites. How well it ranks similar crystals hasn't been tested.", "Spin–orbit coupling is left out, which can move the gradients at and beside In and Sn. In our tests it moved some heavy elements' by next to nothing, and Bi's in Bi₂Se₃ by over half."], "structure": {"cell": {"a": 5.222, "b": 3.7, "c": 20.953}, "sites": [["Sr", "2a", 0, 0, 0], ["Sr", "2a", 0, 0, 0.1681], ["Sr", "2b", 0.5, 0, 0.3981], ["Sr", "2b", 0.5, 0, 0.5664], ["In", "2a", 0, 0, 0.8225], ["Sn", "2b", 0.5, 0, 0.7448], ["N", "2a", 0, 0, 0.5857], ["N", "2b", 0.5, 0, 0.9801]], "relaxed_in": "r²SCAN+rVV10", "starting_structure": "a calculated one from the Open Quantum Materials Database"}, "values": {"sites": {"Sn": {"isomer_shift_mm_per_s": 2.24, "quadrupole_splitting_mm_per_s": -1.44, "Vzz_1e21_V_per_m2": 17.2, "asymmetry": 0.17, "Vzz_axis": "along b"}}}, "ground_state": {"method": "r²SCAN+rVV10", "program": "dft", "energy_above_hull_meV_per_atom": 53, "magnetic_order": "none"}, "notes_on_the_results": {"notes": ["By Löwdin's projections, Sn's valence shell holds 1.40 s and 2.71 p electrons, of which the p orbital along the axis of Vzz holds 0.80 electrons, and the two across it 0.95 each on average. These counts move charge from anions to cations, so they compare only between sites with like neighbours, and to about 0.03 electron. In our tests an imbalance of under 0.2 electron followed the gradient poorly. In a few test crystals an s electron was worth about +3.6 mm/s of shift, and a p electron −0.4."]}, "run_times": {"this_property": ["r²SCAN+rVV10 single point with electric field gradients, 2 runs (8 atoms): 23 s (960 k-points) and 28 s (2,000 k-points) on 16 vCPUs (AMD EPYC).", "r²SCAN+rVV10 single point (8 atoms, 450 k-points): 18 s on 16 vCPUs (AMD EPYC).", "Together these used 18 vCPU-minutes."]}}